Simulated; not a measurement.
{"formula": "Pb5SnS6", "space_group": "C2/m", "property": "effective masses", "method": {"name": "r²SCAN+rVV10 without spin–orbit coupling or phonons, as the bare bands' conductivity masses, averaged over each edge's carriers at 300 K", "program": "The DFT code and BoltzTraP2 26.3.1", "known_error": "In our tests on two lead chalcogenides, of whose gaps spin–orbit coupling takes much, masses without it were about four times the measured ones or more."}, "notes": ["A carrier's mass is the harmonic mean over directions.", "The distance to the next band is the least at one k-point, among the states within 0.1 eV of the edge.", "Coordinates of k are in the reciprocal axes of the conventional cell.", "The remaining notes are on the crystal's structure and ground state.", "Without spin–orbit coupling, the gap in r²SCAN+rVV10 of a compound of Pb, Bi or Po can be far wider than the real one, as it is in PbTe and Bi₂Te₃.", "With spin–orbit coupling a gap in r²SCAN+rVV10 is usually too narrow, so it needn't be nearer the real one than the gap without."], "caution": "Some of these results are doubtful; see the notes after them.", "structure": {"cell": {"a": 7.249, "b": 12.552, "c": 7.246, "beta": 109.48}, "sites": [["Pb", "2a", 0, 0, 0], ["Pb", "4g", 0, 0.3328, 0], ["Pb", "4h", 0, 0.1667, 0.5], ["Sn", "2d", 0, 0.5, 0.5], ["S", "4i", 0.2548, 0, 0.7487], ["S", "8j", 0.2461, 0.3359, 0.7463]], "relaxed_in": "r²SCAN+rVV10", "starting_structure": "a calculated one from the Alexandria database"}, "values": {"electron_mass_mₑ": 0.17, "electron_masses_by_direction_mₑ": {"along [101]": 0.17, "along [10−1]": 0.17, "along b": 0.18}, "electron_density_of_states_mass_mₑ": 0.36, "effective_density_of_conduction_states_at_300_K_per_cm3": 5.5e+18, "conduction_bottom_at": "Γ", "distance_to_the_next_conduction_band_eV": 1.05, "hole_mass_mₑ": 0.14, "hole_masses_by_direction_mₑ": {"at 14° from c": 0.13, "across that direction": 0.14}, "hole_density_of_states_mass_mₑ": 0.19, "effective_density_of_valence_states_at_300_K_per_cm3": 2e+18, "valence_top_at": "zone-boundary point k = (0, 1, 0)", "distance_to_the_next_valence_band_eV": 0.71}, "ground_state": {"method": "r²SCAN+rVV10", "program": "dft", "energy_above_hull_meV_per_atom": 19, "magnetic_order": "none"}, "notes_on_the_results": {"notes": ["Spin–orbit coupling, which is left out, takes much of HSE06's gap, so the real masses may be far from these, and even several times lighter.", "The conduction band comes within 0.02 eV of its bottom at the zone-boundary point k = (0, 1, 0) too.", "Spin–orbit coupling may invert these bands, which would make these masses false."]}, "run_times": {"this_property": ["r²SCAN+rVV10 single point with band energies, 6 runs (12 atoms, 80 k-points): from 11 s (bands at 63 k-points) to 27 s (bands at 165 k-points) on 16 vCPUs, summing to 97 s.", "BoltzTraP2, band interpolation and Boltzmann transport (12 atoms, 2 bands, 696 irreducible k-points): 23 s on 4 vCPUs (AMD EPYC).", "Together these used 27 vCPU-minutes."]}}